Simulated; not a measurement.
{"title": "HF turning OH into H₂O, with NH₃ as the proton's relay, on amorphous Ta₂O₅ with 4.7 OH per nm²", "sort": "an anion's removal by an acid", "process": "chemical etching, by neutral molecules or atoms in a vacuum, with no ions, light or solvent", "equation": "*Ta + *OH + HF(g) + NH₃(g) → *Ta–F + H₂O(g) + NH₃(g)", "notation": "A star marks an atom that is bound to the rest of the solid, a dot a dangling bond, and (g) one molecule or atom in the gas.", "surface": "amorphous Ta₂O₅ with 4.7 OH per nm².", "molecules": ["HF, hydrogen fluoride", "NH₃, ammonia"], "series": [{"series": "A molecule parts over two of the surface's atoms (the etchant: HF; the surface: amorphous Ta₂O₅ with 4.7 OH per nm²; the atoms to which its halves are drawn: Ta and OH)", "what_changes": "the proton's relay", "here": "NH₃"}, {"series": "A molecule parts over two of the surface's atoms (the etchant: HF; the proton's relay: NH₃; the atoms to which its halves are drawn: a cation and OH)", "what_changes": "the surface and its site", "here": "amorphous Ta₂O₅ with 4.7 OH per nm²; Ta and OH"}], "method": {"slab": "The slab was cut from a glass that the learned potential PET-MAD-S 1.6 quenched from the melt, and that r²SCAN+rVV10 relaxed to zero stress. Its lower part is held, and carries three split water molecules. That potential placed the water, and annealed the slab, and r²SCAN+rVV10 then chose among several forms. For this record DFT relaxed all but the 49 held atoms of the slab's 102 (Ta₂₄H₁₂O₆₆), in a periodic cell of 11.13 by 11.42 Å at 92° (1.27 nm²) that is 27.5 Å high. The cell's sides and the held atoms' places were set beforehand, with our DFT code, another plane-wave PAW code.", "dft": "Plane-wave PAW DFT in VASP 6.6.1, with a cutoff of 500 eV, the Γ point alone, Gaussian smearing of 0.01 eV and a dipole correction. Each gas is one molecule in a box, at the same cutoff. The PAW datasets are VASP's F_GW_new, H_GW, N_GW_new, O_GW_new and Ta_sv_GW, whose projectors are applied in real space on slabs. Structures were converged on r²SCAN+rVV10's own forces, to 0.03 eV/Å unless a doubt says otherwise, by our optimiser, in which a learned potential only chooses the next point. Each energy is then a single point from a fresh start, with its total moment held at a whole number. Where a closed shell on a slab had orbitals that polarise easily, or a narrow gap, a start with opposed moments was tried too, and a triplet if that won, if the gap was narrow or, in r²SCAN+rVV10, if one atom had filled and empty levels close together. A molecule with a small gap was tried at other total moments. Other methods began from r²SCAN+rVV10's moments, and on a slab kept an open shell's total. The lowest state is given, and that search can miss a lower one. The values in HSE06-D3(BJ), rev-vdW-DF2 and RPBE are such single points on r²SCAN+rVV10's structures, and not those methods' own minima or saddles. RPBE has no dispersion term, so can put a state that dispersion binds, as it does a large adsorbed molecule, far too high. Short launches in RPBE start each run, seed its spins, and print the charges of r²SCAN+rVV10's orbitals, which they then hold still. Their energies and forces, of which VASP can warn, aren't used. HSE06's exact exchange is on VASP's coarser grid (PRECFOCK = Fast), which by an estimate puts about 1% of such cases off by 0.02 to 0.05 eV, or over 10% of a small value.", "search": "Paths were searched with the potential PET-MAD (PET-MAD-S 1.6, learned from r²SCAN without spin), with D3(BJ) added. From 10 choices of reacting atoms it relaxed 230 poses with the bonds half made, tried to climb from 33 of them to saddles, and drove the bonds from 42 other starts, and found 6 paths, repeats included. The choices were of these sorts: over two bonded atoms; over two atoms that aren't bonded. 5 of the lowest paths were then tried in DFT. The record gives one that runs downhill from the gas if there is one, and otherwise the lowest, preferring those without side reactions. Each saddle has a negative curvature in DFT, and was followed down on both sides. A lower path, or another reaction altogether, may exist. Any barrier between the gas and the path's start wasn't searched for in DFT. Beside those counts, a second search from 40 new starts, with another learned potential, offered DFT two further paths. The lowest product was also sought by a second search, from new starts.", "zero_point_terms": "They are harmonic, from the vibrations of 13 atoms at and around the reacting bonds, with all the others held. DFT's are from central differences of 0.03 Å, which soften the turning of an X–H, so that a free H₂'s or HF's reads up to about 200i cm⁻¹. "}, "known_errors": ["This sort of step hasn't been checked against measurements. Where 17 saddles from the same search were set against experiments, mostly for small molecules on silicon and metals, r²SCAN+rVV10's energy from the gas was off by 0.38 eV on average (70% of their mean size), and too low in 16. These checks, and any counts of repeated searches, are from calculations in our DFT code, another code. The quickest 26 of 28 steps that were searched afresh in both codes had the same sort of outcome, though in one a search found only a part of the path. Their r²SCAN+rVV10 barriers and other energies differed by a mean 0.018 eV (under 2%), and by at most 0.05 eV but for two reaction energies (0.13 and 0.28 eV), whose searches probably found different products. The other 2 weren't compared.", "In a random 44 steps with a whole barrier, a harder search from another seed moved that by a mean 0.04 eV (3%), and lowered no highest saddle by over 0.05 eV, but in two it found only a barrier 0.3 or 0.5 eV (5 or 48%) higher. Of eight with a partial or stray path, it lowered one by 1.05 eV (75% of those barriers' mean). Of 11 with no barrier, it gave a saddle in one. ", "Energies are electronic ones, extrapolated to no smearing, with no zero-point, thermal or entropy terms and no spin–orbit coupling. They hold for this slab and coverage, and the slab's size wasn't varied for this case."], "doubts": ["This is one patch of 1.3 nm² of one glass, whose sites differ from each other and from other patches'.", "Some of these results are doubtful; see the notes after them."], "reacting_bonds": {"mechanism_searched": "The molecule's F goes to Ta. Its H goes to OH, which leaves as H₂O. The proton goes by way of NH₃, which takes it and gives up one of its own.", "site_and_mechanism": "over two bonded atoms", "bonds_to_form": ["Ta72–F103", "N105–H104", "O82–H106"], "bonds_to_break": ["F103–H104", "N105–H106"], "bonds_free_to_break_or_stay": ["O82–Ta72"]}, "outcome": "One saddle was found on the path. The step's largest rise is from the path's end to the products apart.", "values": [{"quantity": "barrier, for a later part of the step", "definition": "The energy of the saddle less that of the path's start.", "eV": {"r²SCAN+rVV10": 0.02, "HSE06-D3(BJ)": 0.04, "rev-vdW-DF2": 0.02, "RPBE": -0.03}, "agreement": "The slab's 3 methods with dispersion span 0.02 eV.", "zero_point_term_to_add_eV": {"r²SCAN+rVV10": -0.09}}, {"quantity": "saddle's energy from the gas, for a later part of the step", "definition": "The energy of the saddle less that of the reactants apart. It's negative where the saddle lies below the gas's level.", "eV": {"r²SCAN+rVV10": -2.0, "HSE06-D3(BJ)": -1.74, "rev-vdW-DF2": -1.84, "RPBE": -1.09}, "agreement": "The slab's 3 methods with dispersion agree on the sign, and span 0.26 eV, or 13% of r²SCAN+rVV10's value. RPBE, without dispersion, has the same sign as r²SCAN+rVV10.", "zero_point_term_to_add_eV": {"r²SCAN+rVV10": 0.19}}, {"quantity": "reverse barrier, for a part of the step", "definition": "The energy of the saddle less that of the path's end.", "eV": {"r²SCAN+rVV10": 0.05, "HSE06-D3(BJ)": 0.09, "rev-vdW-DF2": 0.04, "RPBE": 0.12}, "agreement": "The slab's 3 methods with dispersion span 0.05 eV.", "zero_point_term_to_add_eV": {"r²SCAN+rVV10": -0.05}}, {"quantity": "largest rise", "definition": "Each method's own largest rise from one state to a later one, between the reactants and the products, among the states that it calculated. In r²SCAN+rVV10 it's from the path's end to the products apart. In r²SCAN+rVV10 its surface after the step lies 0.15 eV above the lowest product found, so a better way to the gas may need up to that much less.", "eV": {"r²SCAN+rVV10": 1.64, "HSE06-D3(BJ)": 1.47, "rev-vdW-DF2": 1.48, "RPBE": 0.71}, "agreement": "The slab's 3 methods with dispersion span 0.17 eV, or 10% of r²SCAN+rVV10's value.", "zero_point_term_to_add_eV": {"r²SCAN+rVV10": -0.19}}, {"quantity": "adsorption energy", "definition": "The energy of the adsorbed complex less that of the reactants apart. It's negative where the gas binds, before it reacts. Only places near the reacting sites were searched.", "eV": {"r²SCAN+rVV10": -1.64, "HSE06-D3(BJ)": -1.58, "rev-vdW-DF2": -1.54, "RPBE": -0.98}, "agreement": "The slab's 3 methods with dispersion agree on the sign, and span 0.10 eV, or 6% of r²SCAN+rVV10's value. RPBE, without dispersion, has the same sign as r²SCAN+rVV10.", "zero_point_term_to_add_eV": {"r²SCAN+rVV10": 0.19}}, {"quantity": "reaction energy", "definition": "The energy of the products apart less that of the reactants apart. It's negative where the step releases energy. The surface after was relaxed from this path's end, and may not be in its lowest form.", "eV": {"r²SCAN+rVV10": -0.41, "HSE06-D3(BJ)": -0.37, "rev-vdW-DF2": -0.41, "RPBE": -0.49}, "agreement": "The slab's 3 methods with dispersion agree on the sign, and span 0.04 eV, or 10% of r²SCAN+rVV10's value. RPBE, without dispersion, has the same sign as r²SCAN+rVV10.", "zero_point_term_to_add_eV": {"r²SCAN+rVV10": 0.04}}, {"quantity": "reaction energy to the lowest product found", "definition": "The same equation's energy, to the lowest product of a separate search over sites and conformers, which a learned potential proposed and DFT relaxed. No path to that product was calculated. This case's series take this value. Its route or site: over two bonded atoms. In it Ta77 is bonded to O69, F103, O68, O67, O84 and O79; F103 is bonded to Ta77.", "eV": {"r²SCAN+rVV10": -0.57, "HSE06-D3(BJ)": -0.53, "rev-vdW-DF2": -0.53, "RPBE": -0.61}, "agreement": "The slab's 3 methods with dispersion agree on the sign, and span 0.04 eV, or 7% of r²SCAN+rVV10's value. RPBE, without dispersion, has the same sign as r²SCAN+rVV10."}, {"quantity": "reaction energy before anything leaves", "definition": "The energy of the path's end less that of the reactants apart.", "eV": {"r²SCAN+rVV10": -2.05, "HSE06-D3(BJ)": -1.83, "rev-vdW-DF2": -1.89, "RPBE": -1.21}, "agreement": "The slab's 3 methods with dispersion agree on the sign, and span 0.22 eV, or 11% of r²SCAN+rVV10's value. RPBE, without dispersion, has the same sign as r²SCAN+rVV10.", "zero_point_term_to_add_eV": {"r²SCAN+rVV10": 0.24}}, {"quantity": "desorption energy of what leaves", "definition": "The energy of the products apart less that of the path's end. It includes the surface's relaxation afterwards, and no barrier to it was searched for. In r²SCAN+rVV10 its surface after the step lies 0.15 eV above the lowest product found, so a better way to the gas may need up to that much less.", "eV": {"r²SCAN+rVV10": 1.64, "HSE06-D3(BJ)": 1.47, "rev-vdW-DF2": 1.48, "RPBE": 0.71}, "agreement": "The slab's 3 methods with dispersion agree on the sign, and span 0.17 eV, or 10% of r²SCAN+rVV10's value. RPBE, without dispersion, has the same sign as r²SCAN+rVV10.", "zero_point_term_to_add_eV": {"r²SCAN+rVV10": -0.19}}], "notes": ["Where two minima follow each other on the path, the saddle between them wasn't located. They can differ in conformation or in bonding.", "No rate is given, since the barrier or the vibrations that were calculated don't support one."], "states": {"about": "All of these are r²SCAN+rVV10's, unless a key names another method. An atom's number is its place in the cell, and a bonded neighbour is any atom within about 1.3 times the sum of the covalent radii, which at a saddle can be a mere contact. Energies count from the surface before the step, with any arriving gas far away. An imaginary wavenumber is from DFT's curvature along a direction that the optimiser's model gave, so its size is roughly a lower limit. Stiff vibrations are the harmonic ones above 1300 cm⁻¹, of the atoms around the reacting bonds alone. A slab's gap and edges are those of the whole thin slab at its k-points, surface states and underside included, so they aren't the material's own. Where a molecule has no bound empty level, its LUMO is a state of its box. The dipole is the whole cell's, and is positive where its positive end is on top. Bader's charges are from VASP's smooth valence density, in basins that critic2 found, and in tests lay up to 0.23 e from those of our DFT code (about 6% of Si's, and 10% of H's). ", "in_order": [{"state": "the surface before the step", "is": "a minimum", "lengths_Å": {"O82–Ta72": 1.89}, "stiff_vibrations_per_cm": [3833], "bonded_neighbours_Å": {"Ta72": "O56 1.88, O82 1.89, O68 1.90, O66 1.91, O63 2.05", "O82": "H99 0.96, Ta72 1.89"}, "bader_charges_e": {"Ta72": 2.92, "O82": -1.22}, "gap_eV": {"r²SCAN+rVV10": 3.73, "HSE06-D3(BJ)": 4.8}, "band_edges_from_the_vacuum_eV": {"r²SCAN+rVV10": {"highest_filled": -6.64, "lowest_empty": -2.91}, "HSE06-D3(BJ)": {"highest_filled": -7.42, "lowest_empty": -2.62}}, "dipole_e_Å": 0.36}, {"state": "the first arriving gas", "is": "a molecule of HF", "lengths_Å": {"F103–H104": 0.92}, "stiff_vibrations_per_cm": [4055], "bonded_neighbours_Å": {"F103": "H104 0.92", "H104": "F103 0.92"}, "bader_charges_e": {"F103": -0.77, "H104": 0.77}, "homo_lumo_gap_eV": {"r²SCAN+rVV10": 9.72, "HSE06-D3(BJ)": 10.73}}, {"state": "the second arriving gas", "is": "a molecule of NH₃", "lengths_Å": {"N105–H106": 1.01}, "stiff_vibrations_per_cm": [1663, 1665, 3449, 3570, 3574], "bonded_neighbours_Å": {"N105": "H107 1.01, H106 1.01, H108 1.01", "H106": "N105 1.01"}, "bader_charges_e": {"N105": -1.23, "H106": 0.41}, "homo_lumo_gap_eV": {"r²SCAN+rVV10": 6.21, "HSE06-D3(BJ)": 6.75}}, {"state": "the adsorbed complex", "is": "a minimum off the path, the lowest that was found with the gas whole, which may lie at another site", "energy_eV": -1.64, "lengths_Å": {"N105–H104": 3.64, "F103–H104": 1.0, "N105–H106": 1.01, "H104–O94": 1.44, "N105–H95": 1.62}, "stiff_vibrations_per_cm": [1652, 1675, 2487, 3300, 3372, 3509, 3561], "bonded_neighbours_Å": {"O94": "H95 1.03, Ta77 1.95", "H95": "O94 1.03", "F103": "H104 1.00", "H104": "F103 1.00", "N105": "H106 1.01, H107 1.01, H108 1.02", "H106": "N105 1.01"}, "bader_charges_e": {"O94": -1.29, "H95": 0.66, "F103": -0.82, "H104": 0.76, "N105": -1.27, "H106": 0.43, "sum over the atoms from the gas": 0.04}, "gap_eV": {"r²SCAN+rVV10": 3.74, "HSE06-D3(BJ)": 4.82}, "dipole_e_Å": 0.3}, {"state": "the path's start", "is": "a minimum", "energy_eV": -2.02, "lengths_Å": {"Ta72–F103": 1.95, "N105–H104": 1.06, "O82–H106": 1.98, "F103–H104": 3.22, "N105–H106": 1.04, "O82–Ta72": 1.99}, "bonded_neighbours_Å": {"Ta72": "O56 1.92, O68 1.92, O66 1.98, O82 1.99, O63 2.14, F103 1.95", "O82": "H99 0.96, Ta72 1.99", "F103": "Ta72 1.95", "H104": "N105 1.06", "N105": "H107 1.02, H108 1.02, H106 1.04, H104 1.06", "H106": "N105 1.04"}, "bader_charges_e": {"Ta72": 3.01, "O82": -1.23, "F103": -0.71, "H104": 0.59, "N105": -1.34, "H106": 0.56, "sum over the atoms from the gas": 0.17}, "gap_eV": {"r²SCAN+rVV10": 3.75, "HSE06-D3(BJ)": 4.83}, "dipole_e_Å": 0.44}, {"state": "intermediate 1", "is": "a minimum", "energy_eV": -2.01, "lengths_Å": {"Ta72–F103": 1.93, "N105–H104": 1.02, "O82–H106": 1.48, "F103–H104": 2.21, "N105–H106": 1.11, "O82–Ta72": 2.06}}, {"state": "the saddle", "is": "a saddle", "energy_eV": -2.0, "lengths_Å": {"Ta72–F103": 1.92, "N105–H104": 1.02, "O82–H106": 1.28, "F103–H104": 2.29, "N105–H106": 1.23, "O82–Ta72": 2.11}, "angles_deg": {"H104–F103–Ta72": 107, "O82–Ta72–F103": 76, "F103–H104–N105": 117, "H106–N105–H104": 104, "N105–H106–O82": 169, "Ta72–O82–H106": 106}, "imaginary_wavenumber_per_cm": 266, "bonded_neighbours_Å": {"Ta72": "O68 1.91, O56 1.91, O66 1.94, O63 2.11, O82 2.11, F103 1.92", "O82": "H99 0.96, Ta72 2.11", "F103": "Ta72 1.92", "H104": "N105 1.02", "N105": "H108 1.01, H104 1.02, H107 1.02, H106 1.23", "H106": "N105 1.23"}, "bader_charges_e": {"Ta72": 3.02, "O82": -1.28, "F103": -0.69, "H104": 0.5, "N105": -1.29, "H106": 0.6}, "gap_eV": {"r²SCAN+rVV10": 3.73, "HSE06-D3(BJ)": 4.8}, "dipole_e_Å": 0.54}, {"state": "the path's end", "is": "a minimum", "energy_eV": -2.05, "lengths_Å": {"Ta72–F103": 1.9, "N105–H104": 1.02, "O82–H106": 1.06, "F103–H104": 2.48, "N105–H106": 1.54, "O82–Ta72": 2.2}, "stiff_vibrations_per_cm": [1616, 1670, 1696, 2183, 3396, 3507, 3562, 3771], "bonded_neighbours_Å": {"Ta72": "O56 1.89, O68 1.91, O66 1.95, O63 2.08, O82 2.20, F103 1.90", "O82": "H99 0.97, H106 1.06, Ta72 2.20", "F103": "Ta72 1.90", "H104": "N105 1.02", "N105": "H108 1.01, H104 1.02, H107 1.02", "H106": "O82 1.06"}, "bader_charges_e": {"Ta72": 3.01, "O82": -1.32, "F103": -0.68, "H104": 0.48, "N105": -1.27, "H106": 0.66}, "gap_eV": {"r²SCAN+rVV10": 3.72, "HSE06-D3(BJ)": 4.79}, "dipole_e_Å": 0.42}, {"state": "the surface after the step", "is": "a minimum", "lengths_Å": {"Ta72–F103": 1.86}, "bonded_neighbours_Å": {"Ta72": "F103 1.86, O56 1.87, O68 1.90, O66 1.90, O63 2.06", "F103": "Ta72 1.86"}, "bader_charges_e": {"Ta72": 2.95, "F103": -0.64}, "gap_eV": {"r²SCAN+rVV10": 3.72, "HSE06-D3(BJ)": 4.78}, "band_edges_from_the_vacuum_eV": {"r²SCAN+rVV10": {"highest_filled": -7.05, "lowest_empty": -3.33}, "HSE06-D3(BJ)": {"highest_filled": -7.83, "lowest_empty": -3.05}}, "dipole_e_Å": 0.06}, {"state": "the first leaving gas", "is": "a molecule of H₂O", "lengths_Å": {"O82–H106": 0.96}, "stiff_vibrations_per_cm": [1635, 3783, 3886], "bonded_neighbours_Å": {"O82": "H106 0.96, H99 0.96", "H106": "O82 0.96"}, "bader_charges_e": {"O82": -1.24, "H106": 0.62}, "homo_lumo_gap_eV": {"r²SCAN+rVV10": 7.19, "HSE06-D3(BJ)": 7.95}}, {"state": "the second leaving gas", "is": "a molecule of NH₃", "lengths_Å": {"N105–H104": 1.01}, "stiff_vibrations_per_cm": [1662, 1666, 3449, 3570, 3573], "bonded_neighbours_Å": {"H104": "N105 1.01", "N105": "H108 1.01, H107 1.01, H104 1.01"}, "bader_charges_e": {"H104": 0.41, "N105": -1.22}, "homo_lumo_gap_eV": {"r²SCAN+rVV10": 6.21, "HSE06-D3(BJ)": 6.76}}]}, "structures": {"about": "Positions in Å of the reacting groups and the atoms that hold them, with the vacuum along +z. The minima and saddles are r²SCAN+rVV10's. The slab is periodic in its plane, so two bonded atoms may be printed a cell apart.", "the path's start": "O56 9.31 3.22 14.71; O63 8.41 5.69 15.16; O66 6.36 4.31 15.41; O68 7.30 2.08 16.36; Ta72 8.14 3.80 16.12; O82 7.99 4.99 17.70; H99 7.31 5.68 17.62; F103 9.62 3.25 17.26; H104 11.06 6.04 16.53; N105 10.87 5.61 17.47; H106 9.86 5.64 17.72; H107 11.45 6.06 18.17; H108 11.11 4.61 17.41", "the saddle": "O56 9.28 3.17 14.72; O63 8.34 5.73 15.19; O66 6.37 4.21 15.14; O68 7.40 2.07 16.43; Ta72 8.05 3.82 16.03; O82 7.14 4.87 17.62; H99 6.20 5.05 17.50; F103 9.49 4.16 17.25; H104 9.53 6.41 17.65; N105 8.62 6.88 17.78; H106 7.82 5.95 17.77; H107 8.48 7.49 16.97; H108 8.65 7.42 18.64", "the path's end": "O56 9.29 3.17 14.72; O63 8.34 5.72 15.20; O66 6.36 4.21 15.13; O68 7.38 2.08 16.41; Ta72 8.06 3.82 16.00; O82 7.01 4.85 17.63; H99 6.08 5.06 17.44; F103 9.38 4.13 17.32; H104 9.37 6.54 17.91; N105 8.45 6.97 17.93; H106 7.51 5.75 17.85; H107 8.38 7.53 17.08; H108 8.42 7.59 18.73"}, "notes_on_the_results": {"doubts": ["At the path's start F103–H104 parted already. No saddle was located for that, and one may lie higher."]}, "run_times": ["search for the step's paths with the learned potential PET-MAD and D3(BJ) (108 atoms): 13,574 s on 16 vCPUs (AMD EPYC).", "starts for a second search with the learned potential PET-MAD and D3(BJ) (108 atoms): 372 s on 8 vCPUs (AMD EPYC).", "searches for saddles and their ends with a learned potential, and not DFT (108 atoms): 333 s on one shared H100.", "single points on a second search's paths with the learned potential PET-MAD and D3(BJ) (108 atoms): 175 s on 4 vCPUs (Intel Xeon).", "r²SCAN+rVV10 relaxation in VASP, with the learned potential PET-MAD choosing the steps, 14 runs (101 to 108 atoms): 384 to 1,024 s each on 32 vCPUs (AMD EPYC, Intel Xeon).", "r²SCAN+rVV10 single point in VASP, after a rough start in RPBE, 18 runs (101 to 108 atoms): 278 to 673 s each on 32 vCPUs (AMD EPYC, Intel Xeon).", "r²SCAN+rVV10 relaxation of a molecule in VASP, with the learned potential PET-MAD choosing the steps, 5 runs (2 to 4 atoms): 81 to 112 s each on 8 vCPUs (AMD EPYC, Intel Xeon).", "r²SCAN+rVV10 single point of a molecule in VASP, after a rough start in RPBE, 5 runs (2 to 4 atoms): 94 to 118 s each on 8 vCPUs (AMD EPYC).", "r²SCAN+rVV10 search for saddles and their ends in VASP, with the learned potential PET-MAD choosing the steps (108 atoms): 45,984 s on 32 vCPUs (AMD EPYC).", "search for the lowest product with the learned potential PET-MAD and D3(BJ), 2 runs (104 to 108 atoms): 260 to 296 s each on 16 vCPUs (Intel Xeon).", "first guesses at the step's saddles with the learned potential PET-MAD and D3(BJ) (104 atoms): 375 s on 16 vCPUs (AMD EPYC).", "relaxations with a learned potential, and not DFT (101 atoms): 23 s on one shared H100.", "checks of the proposed structures with the learned potential PET-MAD and D3(BJ) (104 atoms): 67 s on 8 vCPUs (AMD EPYC).", "relaxations with the learned potential PET-MAD and D3(BJ) (101 atoms): 81 s on 8 vCPUs (AMD EPYC).", "rev-vdW-DF2 single point in VASP, after a rough start in RPBE, 7 runs (101 to 108 atoms): 223 to 579 s each on 16 vCPUs (AMD EPYC, Intel Xeon).", "RPBE single point in VASP, after a rough start in RPBE, 7 runs (101 to 108 atoms): 284 to 430 s each on 16 vCPUs (AMD EPYC, Intel Xeon).", "HSE06-D3(BJ) single point in VASP, after a rough start in RPBE, 7 runs (101 to 108 atoms): 711 to 1,292 s each on 32 vCPUs (AMD EPYC, Intel Xeon).", "rev-vdW-DF2 single point of a molecule in VASP, after a rough start in RPBE, 4 runs (2 to 4 atoms): 33 to 64 s each on 8 vCPUs (AMD EPYC, Intel Xeon).", "RPBE single point of a molecule in VASP, after a rough start in RPBE, 4 runs (2 to 4 atoms): 20 to 40 s each on 8 vCPUs (AMD EPYC, Intel Xeon).", "HSE06-D3(BJ) single point of a molecule in VASP, after a rough start in RPBE, 4 runs (2 to 4 atoms): 27 to 52 s each on 8 vCPUs (AMD EPYC, Intel Xeon).", "r²SCAN+rVV10 force constants by finite differences in VASP, 6 runs (101 to 108 atoms): 4,087 to 11,414 s each on 32 vCPUs (AMD EPYC).", "r²SCAN+rVV10 force constants by finite differences in VASP, 4 runs (2 to 4 atoms): 263 to 454 s each on 8 vCPUs (AMD EPYC)."]}